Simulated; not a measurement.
{"formula": "SrPdRuO6", "space_group": "P312", "property": "magnetic ordering temperature, exchange couplings and magnons", "method": {"name": "r²SCAN linear response, with a classical Monte Carlo", "program": "The DFT code and UppASD 6.0.2"}, "notes": ["These values belong to the calculated collinear order, which may well not be the real one, and another order would have others.", "The spins are turned slightly, with all the electrons free to relax, and the energy is mapped on E = −Σ J e·e over pairs of unit vectors, so a positive J favours parallel spins.", "The Curie–Weiss temperature is much rougher than an ordering temperature, and can have the wrong sign where couplings compete.", "A coupling's neighbours are the number of such pairs that an atom of its first site has, on average.", "The remaining notes are on the crystal's structure and ground state.", "Without a U, r²SCAN can turn an insulating oxide or halide with moments into a metal.", "r²SCAN can give a metal moments that are too large, or that the real one lacks, and can choose the wrong order."], "caution": "Some of these results are doubtful; see the notes after them.", "structure": {"cell": {"a": 5.193, "c": 5.308}, "sites": [["Sr", "1a", 0, 0, 0], ["Pd", "1d", "1/3", "2/3", 0.5], ["Ru", "1f", "2/3", "1/3", 0.5], ["O", "6l", 0.3824, 0.0092, 0.7015]], "relaxed_in": "r²SCAN", "starting_structure": "a calculated one from the Alexandria database"}, "values": {"curie_temperature_K": 77, "mean_field_temperature_K": 97, "curie_weiss_temperature_K": 97, "model_keeps_the_order": true, "magnon_bandwidth_meV": 41, "spin_wave_stiffness_meV_Å2": 148, "exchange_stiffness_pJ_per_m": 0.96, "mean_spins_with_what_they_induce_μB": {"Ru": 2.0}, "chief_couplings": [{"pair": "Ru–Ru", "distance_Å": 5.19, "neighbours": 2, "J_meV": 4.18}, {"pair": "Ru–Ru", "distance_Å": 5.19, "neighbours": 4, "J_meV": 2.61}, {"pair": "Ru–Ru", "distance_Å": 5.31, "neighbours": 2, "J_meV": -1.49}, {"pair": "Ru–Ru", "distance_Å": 7.43, "neighbours": 6, "J_meV": 0.97}, {"pair": "Ru–Ru", "distance_Å": 7.43, "neighbours": 6, "J_meV": 0.23}, {"pair": "Ru–Ru", "distance_Å": 8.99, "neighbours": 2, "J_meV": 0.34}, {"pair": "Ru–Ru", "distance_Å": 8.99, "neighbours": 4, "J_meV": 0.17}, {"pair": "Ru–Ru", "distance_Å": 10.39, "neighbours": 2, "J_meV": 0.25}, {"pair": "Ru–Ru", "distance_Å": 10.39, "neighbours": 4, "J_meV": -0.07}]}, "ground_state": {"method": "r²SCAN", "program": "dft", "energy_above_hull_meV_per_atom": 42, "magnetic_order": "ferromagnetic"}, "notes_on_the_results": {"notes": ["An oxide or a halide without a gap is often a false metal, whose couplings can be far from the real crystal's.", "In this calculation it is a metal. The moment on O (0.15 μB) counts as induced, and not as a spin. Induced moments are by Hirshfeld's partitioning.", "All of one atom's couplings add up to: Ru +25.1 meV. The model fades them out between 12 and 24 Å, and each sum is of the faded ones, though the chief couplings are given whole. Pairs that the crystal's symmetry relates have different couplings in this order, which no Heisenberg model on a rigid lattice would give. One cause may be that the order strains the cell, so that the pairs' lengths differ from those listed by up to 0.06 Å. The couplings are therefore averaged for all but the magnons, and then add up to: Ru +25.1 meV.", "In the model this order is stable against every small turn, so no spiral, canting or other order lies lower.", "The magnons are from linear spin-wave theory without anisotropy. Their stiffness is the geometric mean of three principal values that run from 69 to 260 meV Å². The higher magnons would be broadened by the electrons' spin flips.", "The response is on a k-mesh of 720 points, with a smearing of 0.1 eV.", "A metal's distant couplings converge slowly. In our test on 142 metals of up to 16 atoms, by the force theorem, a k-mesh 1.5 times as fine, with the couplings faded out by 36 Å, changed the mean-field temperature by a median 1%. It changed those stiffnesses and magnon speeds that we would give as values by a median 3%, and one in ten by over 14%, and it reversed the order's stability against small turns in 9 of the metals.", "The remaining notes are on the crystal's structure and ground state.", "A distortion to a lower symmetry strains the crystal by up to 0.9% and shifts atoms by up to 0.03 Å, which is averaged out in the structure that is given.", "The ground state leaves out spin–orbit coupling, which is strong on Ru, and can change or remove the moments, and with them the order and any gap."]}, "run_times": {"this_property": ["r²SCAN single point (9 atoms, 120 k-points, spin-polarised, light settings): 19 s on 4 vCPUs (AMD EPYC).", "r²SCAN single point with exchange couplings (9 atoms, 720 k-points, spin-polarised): 10 min on 8 vCPUs (Intel Xeon).", "UppASD, classical Heisenberg Monte Carlo temperature scan with the model's ground state and spin waves (1 spin and 236 couplings per cell, supercells of some thousands of spins): 2.1 min on 2 vCPUs (Intel Xeon).", "Together these used 85 vCPU-minutes."]}}